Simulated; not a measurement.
{"formula": "K2EuIO6", "space_group": "Fm-3m", "property": "magnetic ground state among collinear orders", "method": {"name": "r²SCAN", "program": "dft", "known_error": "On compounds whose moments are Eu's in our tests, it told rightly whether a magnet has a net moment or is an antiferromagnet in 40 of 65, gave a net moment to 25 of the 51 antiferromagnets, and gave moments to all 6 that have no magnetic order. Its competing phases and elements may have used any of our builds. Put on one zero, their energies agreed within 0.13 meV per atom in nine of ten, but about one magnetic run in fifty ended in another state."}, "notes": ["The moments are spins alone, and a site's is that within a sphere whose radius is about 0.4 of its atom's shortest bond.", "The values with spin–orbit coupling rest on a further run, with no atom moved and the spins started along c. All the others leave it out.", "r²SCAN puts Eu's filled 4f levels too high, which narrows the gap of a compound of divalent Eu or closes it, and its volume can be 5% too small. It also binds trivalent Eu too weakly, by about 0.6 eV for each Eu atom beyond its usual error, in our test against measurement.", "Beside the open 4f shell of trivalent Ce, Eu or Yb, the gap in r²SCAN usually opens at the 4f levels, and was 4 to 8 times too narrow in our tests on five oxides."], "caution": "Some of these results are doubtful; see the notes after them.", "values": {"magnetic_order": "ferromagnetic", "kind_of_order_is_decided_in_this_method": false, "net_moment_μB_per_formula_unit": 6.0, "magnetisation_T": 0.48, "site_moments_μB": {"Eu": 5.93}, "with_spin_orbit": {"sizes_of_spin_moments_μB": {"Eu": 5.9}, "net_spin_moment_μB_per_formula_unit": 5.98}, "without_it_on_the_same_k_points": {"sizes_of_spin_moments_μB": {"Eu": 5.93}, "net_spin_moment_μB_per_formula_unit": 6.0}, "list_of_orders_from_another_structure_or_filling": [{"order": "parallel spins", "energy_meV_per_magnetic_atom": 0}, {"order": "spins opposed in half of the Eu–Eu pairs at 5.89 Å", "energy_meV_per_magnetic_atom": 0.7}, {"order": "spins opposed in 2/3 of the Eu–Eu pairs at 5.89 Å", "energy_meV_per_magnetic_atom": 2.0}]}, "structure": {"cell": {"a": 8.326}, "sites": [["K", "8c", 0.25, 0.25, 0.25], ["Eu", "4a", 0, 0, 0], ["I", "4b", 0.5, 0.5, 0.5], ["O", "24e", 0.2741, 0, 0]], "relaxed_in": "r²SCAN", "starting_structure": "a guess, made by putting other elements into another crystal's structure, and relaxing or resizing it with learned potentials"}, "ground_state": {"method": "r²SCAN", "program": "dft", "energy_above_hull_meV_per_atom": 0}, "notes_on_the_results": {"notes": ["By their coarse meshes of k-points, the list's energies can be several meV off.", "The runs in the list of orders had another structure, spin state or filling of the orbitals than the ground state, so their energies don't measure the coupling of its spins.", "Its Eu has a moment of about 6 μB, which marks it as trivalent, or nearly so. The real trivalent ion has no moment in its ground state, since its orbital moment, which is left out here, cancels its spin. r²SCAN also puts its one empty majority-spin 4f level at or just above the Fermi level, which closes any real gap or makes it far too narrow.", "The magnetic order is undecided, since the lowest states are too close to rank with confidence. One of them has opposed spins and no net moment, and the values are for another.", "This is the lowest state found from ten collinear starts. The list's distances and energies, per Eu, are from rougher runs with fewer k-points, on one structure close to the final one. With the two compared states relaxed and with the full k-points, the best other state lies 0.7 meV per Eu higher.", "Parallel spins gain 219 meV per Eu on leaving the crystal's symmetry, under which the electrons share a degenerate level's orbitals equally. That comes from filling some of those orbitals rather than others, together with the distortion, and mostly from the filling if the atoms hardly move.", "Spin–orbit coupling, which the search of orders leaves out, splits an f shell's levels by itself, so the real crystal may gain nothing by distorting."]}}